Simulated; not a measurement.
{"formula": "PrMgRh", "space_group": "Pnma", "property": "Bader charges", "method": {"name": "r²SCAN, with Bader's analysis of the density", "program": "our DFT code", "known_error": "In our tests on ten compounds of lanthanides with 4f in the core, our DFT code's charge on the lanthanide was 0.03 to 0.08 e higher than VASP's, and no other element's differed by more."}, "notes": ["A Bader charge is not an oxidation state: in a salt it's usually smaller, and in an alloy it also counts how the atoms share the space.", "Our own script averages the atoms' charges, and gives any maximum of the density on a bond between two like atoms of a non-metal or metalloid to those atoms.", "Electrons between the atoms, as in an electride, count as an atom's unless the density has a maximum there.", "The remaining notes are on the crystal's structure and ground state.", "Pr is calculated as trivalent, with its 4f electrons held in the core, so their moment and levels are left out. Its PAW file is pslibrary's, regenerated with an added f projector that was set by agreement with VASP."], "caution": "The crystal's structure or ground state is in some doubt; see the notes after the results.", "structure": {"cell": {"a": 7.263, "b": 4.197, "c": 8.719}, "sites": [["Pr", "4c", 0.0376, 0.25, 0.1795], ["Mg", "4c", 0.1326, 0.25, 0.5566], ["Rh", "4c", 0.2544, 0.25, 0.8749]], "relaxed_in": "r²SCAN", "starting_structure": "a measured one from the Crystallography Open Database"}, "values": {"mean_charges_e": {"Pr": 1.28, "Mg": 1.37, "Rh": -2.66}, "mean_basin_volumes_Å3": {"Pr": 22.3, "Mg": 7.7, "Rh": 36.4}}, "ground_state": {"method": "r²SCAN", "program": "our DFT code", "energy_above_hull_meV_per_atom": 0, "magnetic_order_without_4f_moments": "none"}, "notes_on_the_results": {"notes": ["The remaining notes are on the crystal's structure and ground state.", "Only estimates put some other structures of this formula higher, so one may still be lower. They rest partly on a stored DFT result in our DFT code's r²SCAN+rVV10, shifted by a fit to the scale of our DFT code's r²SCAN, and partly on a structure that a learned potential relaxed, and DFT didn't."]}, "run_times": {"this_property": ["Our DFT code, r²SCAN single point with Bader charges (12 atoms, 320 k-points): 54 s on 4 vCPUs (AMD EPYC)."]}}